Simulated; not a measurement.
{"formula": "CsSr2NpO5", "space_group": "Immm", "property": "magnetic ground state among collinear orders", "method": {"name": "r²SCAN+U (U = 1 eV on Np)", "program": "dft", "known_error": "Our tests don't give its error for the magnetic order of a compound of Np or Pu, and it can choose the wrong order, or give one to a crystal that really has none."}, "notes": ["The moments are spins alone, and a site's is that within a sphere whose radius is about 0.4 of its atom's shortest bond.", "A label such as O2 counts that element's sites, in the structure's order.", "The values with spin–orbit coupling rest on a further run, with no atom moved and the spins started along c. All the others leave it out. A small change in an actinide's spin doesn't show that the coupling matters little.", "The moments on neptunium are the spins alone, without the orbital moment, which opposes the spin and is usually as large or larger. The real moments on neptunium, and their order, may be quite different, or they may vanish.", "With spin–orbit coupling a gap in r²SCAN+U is usually too narrow, so it needn't be nearer the real one than the gap without."], "caution": "Some of these results are doubtful; see the notes after them.", "values": {"magnetic_order": "antiferromagnetic", "kind_of_order_is_decided_in_this_method": true, "net_moment_μB_per_formula_unit": 0.0, "site_moments_μB": {"Np": [1.83, -1.83], "O2": [0.06, -0.06]}, "with_spin_orbit": {"sizes_of_spin_moments_μB": {"Np": 1.72}}, "without_it_on_the_same_k_points": {"sizes_of_spin_moments_μB": {"Np": 1.83}}, "list_of_orders": [{"order": "the ground state's order (spins opposed in all of the Np–Np pairs at 4.42 Å, none at 6.46 Å and half at 6.99 Å)", "energy_meV_per_magnetic_atom": -4.0}, {"order": "spins opposed in all of the Np–Np pairs at 4.42 Å, all at 6.46 Å and half at 6.99 Å", "energy_meV_per_magnetic_atom": -3.9}, {"order": "spins opposed in none of the Np–Np pairs at 4.42 Å, none at 6.46 Å and all at 6.99 Å", "energy_meV_per_magnetic_atom": -0.1}, {"order": "spins opposed in none of the Np–Np pairs at 4.42 Å, all at 6.46 Å and half at 6.99 Å", "energy_meV_per_magnetic_atom": -0.1}, {"order": "parallel spins", "energy_meV_per_magnetic_atom": 0}]}, "structure": {"cell": {"a": 4.42, "b": 6.458, "c": 11.578}, "sites": [["Cs", "2a", 0, 0, 0], ["Sr", "4j", 0.5, 0, 0.277], ["Np", "2c", 0.5, 0.5, 0], ["O", "2d", 0.5, 0, 0.5], ["O", "8l", 0, 0.2148, 0.3614]], "relaxed_in": "r²SCAN+U (U = 1 eV on Np)", "starting_structure": "a calculated one from the Alexandria database"}, "ground_state": {"method": "r²SCAN+U", "program": "dft", "energy_above_hull_meV_per_atom": 21}, "notes_on_the_results": {"notes": ["By their coarse meshes of k-points, the list's energies can be several meV off.", "Spins are opposed in all of the Np–Np pairs at 4.42 Å. The spins form alternating (101) layers, 4.1 Å apart. The pairs that O bridges at over 140° are Np–O–Np at 4.42 Å (180°), all opposed.", "This is the lowest state found from six collinear starts. The list's distances and energies, per Np, are from rougher runs with fewer k-points, on the structure relaxed from parallel spins. With the full k-points, and relaxed only where that promised a gain, this state lies 4.0 meV per Np below parallel spins. Relaxing this order promised next to no gain, so its structure is the one to which the parallel start relaxed. The list leaves out the state without moments, which lies at +681.", "The electrons with a U may settle in several states, and this is the lowest that a search found in this cell."]}}